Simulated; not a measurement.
{"property": "how strain changes a hop's barrier", "host": "θ-Al2O3", "formula": "Al2O3", "defect": "S on a site of O paired with a vacancy of O", "symbol": "S_O–v_O", "method": "Plane-wave PAW DFT, in a supercell of 190 sites with one k-point away from Γ, Gaussian smearing of 0.01 eV and no symmetry, at 0 K and without vibrations, dispersion or spin–orbit coupling. The starts are the lowest form and the highest saddle of the lowest path for long-range travel that a search with elastic bands had found in r²SCAN, without strain and with an older build. That path keeps the vacancy within 4.3 Å of the guest. r²SCAN relaxed the atoms to 0.005 eV/Å without strain, and to 0.01 at each strain of the series. The saddle, to twice those forces, came from a minimum-mode search that tested its curvature and order once but not its ends, and was mostly followed by relaxations across that mode and our own Newton steps along it. HSE06, PBEsol and DD-r²SCAN each moved the atoms again, without strain. Each method has its own lattice and elastic constants, and its cutoff's middle is 570 eV in r²SCAN, 510 eV in HSE06, 510 eV in PBEsol and 570 eV in DD-r²SCAN. DD-r²SCAN is a dielectric-dependent global hybrid on r²SCAN, whose 33.2% of exact exchange is the inverse of r²SCAN's optical permittivity. Each relaxed cell was searched for lower electronic states. A strained one starts from the unstrained structure and magnetic order, so another form may come lower under strain. Dipoles come from the stress less the perfect supercell's, averaged over the defect's own symmetry.", "known_error": "This kind missed its check against measurements. The main methods missed five measured migration volumes, all small, by 93% of their mean size on average. Only one was in a host with a gap, germanium, where r²SCAN has the right sign but over twice the size. No saddle's anisotropy was checked. A migration volume can depend on the supercell's size, mostly in oxides and Ge. In r²SCAN a larger supercell changed 13 of 77 migration volumes by over 10% and 0.5 Å³, with a median of 19% among those. Ten of them were among the 32 in oxides, and two among the five in Ge.", "definitions": "Strain and stress are positive in tension. The conventional cell's a lies along x and its b in the plane of x and y, and tensors are listed as xx, yy, zz, yz, xz and xy. The elastic dipole is minus the formation energy's slope in the strain, with the atoms' chemical potentials fixed. The relaxation volume is that energy's slope in the pressure, where 1 Å³ is 6.24 meV/GPa. It's the crystal's change of volume at a fixed number of sites. An atom's listed neighbours are only its nearest, and may leave out bonds that are over about a tenth longer. So these volumes and the series leave out the new site that a vacancy's atom may take elsewhere, which its formation volume and enthalpy would include. The barrier is the saddle's energy over the lowest form's, which needn't lie beside it, and leaves out the defect's formation. The migration dipole is the saddle's less the mean over the lowest form's orientations, and a positive migration volume means that pressure raises the barrier. Under biaxial strain the crystal is a film on the named plane with a free face, and under uniaxial stress a bar along the named direction with free sides, both by linear elasticity.", "notes": ["This charge needn't be the stable one at a given Fermi level.", "The series changes the barrier by more than the margin at which the search met another saddle on this path, another form and another path's top. No such rival was strained, so at the larger strains this needn't be the barrier to travel.", "Without strain, one such path runs only along one line, or any equivalent one, and the search found none as low that spreads further.", "PBEsol has no value for the saddle, since its spin was shared out differently.", "In r²SCAN the search for lower electronic states lowered the saddle by 0.24 eV, and the values are for that lower state."], "host_crystal": {"space_group": "C2/m", "a_b_c_Å": {"r²SCAN": [11.809, 2.91, 5.621], "HSE06": [11.802, 2.908, 5.615], "PBEsol": [11.814, 2.919, 5.635], "DD-r²SCAN": [11.706, 2.886, 5.578]}, "β_in_r²SCAN_degrees": 104.1, "volume_per_atom_Å3": {"r²SCAN": 9.37, "HSE06": 9.35, "PBEsol": 9.42, "DD-r²SCAN": 9.14}, "bulk_modulus_GPa": {"r²SCAN": 203, "HSE06": 203, "PBEsol": 190, "DD-r²SCAN": 219}, "elastic_constants_in_r²SCAN_GPa": {"C11": 298, "C12": 123, "C13": 147, "C15": -30, "C22": 428, "C23": 71, "C25": 16, "C33": 444, "C35": 17, "C44": 83, "C46": 23, "C55": 113, "C66": 133}, "band_gap_eV": {"r²SCAN": 5.57, "HSE06": 6.6, "PBEsol": 4.55, "DD-r²SCAN": 8.9}, "gap_under_pressure_meV_per_GPa": {"r²SCAN": 44.9, "HSE06": 45.4, "PBEsol": 44.9, "DD-r²SCAN": 45.2}}, "lowest_form": {"charge": 0, "net_spin_μB": 0, "structure_in_r²SCAN": {"point_group_within_0.1_Å": "1", "in_words": "One S has 3 Al at 2.19 to 2.25 Å, and lies 0.44 Å from a site of O, which in the perfect crystal has 3 neighbours at a mean 1.83 Å. A site of O, which in the perfect crystal has 3 neighbours at a mean 1.79 Å, is empty, with 2 Al at 1.48 to 1.63 Å and 1 Al at 1.94 Å from its middle. The host's other largest moves are Al by 0.45 Å.", "nearest_atoms_Å": ["S 0.88 -0.73 0.92", "Al -0.13 -0.55 -1.00", "Al 0.01 2.06 -0.63", "Al -2.78 0.74 -1.28", "Al 0.13 0.85 2.33", "Al 0.12 -2.31 2.33"]}, "elastic_dipole_eV": {"r²SCAN": [6.7, 6.7, 20.5, 0.0, -1.0, 0.3], "HSE06": [6.5, 6.3, 20.0, 0.0, -1.0, 0.3], "PBEsol": [5.8, 5.8, 18.3, 0.0, -1.0, 0.2], "DD-r²SCAN": [7.2, 7.2, 21.8, 0.0, -1.1, 0.3]}, "relaxation_volume_Å3": {"r²SCAN": 8.1, "HSE06": 7.9, "PBEsol": 7.4, "DD-r²SCAN": 8.0}}, "saddle": {"charge": 0, "net_spin_μB": 0, "structure_in_r²SCAN": {"point_group_within_0.1_Å": "1", "in_words": "One S has 3 Al at 2.16 to 2.27 Å, and lies 0.49 Å from a site of O, which in the perfect crystal has 3 neighbours at a mean 1.83 Å. One O lies between the sites, with 2 Al at 1.75 to 1.79 Å and 1 Al at 2.09 Å. A site of O, which in the perfect crystal has 4 neighbours at a mean 1.93 Å, is empty, with 1 Al at 1.67 Å and 3 Al at 2.03 to 2.16 Å from its middle. A site of O, which in the perfect crystal has 3 neighbours at a mean 1.79 Å, is empty, with 2 Al at 1.64 to 1.78 Å and 1 Al at 2.02 Å from its middle. The host's other largest moves are Al by 0.33 Å. The largest moments, in μB, are -0.29 on Al, 0.19 on Al, 0.16 on Al and -0.14 on Al.", "nearest_atoms_Å": ["O -0.73 -0.25 0.41", "S 1.44 0.59 -1.30", "Al -2.00 0.52 -0.59", "Al -0.78 0.46 2.38", "Al 0.76 -1.10 0.05", "Al -2.24 -2.31 -0.70", "Al 2.37 0.59 2.04", "Al 0.47 0.56 -3.24", "Al 0.62 2.25 -0.04"]}, "Bader_charges_and_volumes_in_r²SCAN": "S -1.64 e and 21.8 Å³; O -1.80 e and 13.8 Å³", "elastic_dipole_eV": {"r²SCAN": [13.8, 19.6, 21.5, -3.6, -2.3, 2.9], "HSE06": [13.6, 19.3, 21.2, -3.6, -2.4, 2.8], "DD-r²SCAN": [14.8, 19.9, 23.6, -3.7, -2.2, 2.6]}, "relaxation_volume_Å3": {"r²SCAN": 13.8, "HSE06": 13.6, "DD-r²SCAN": 13.6}}, "hop": {"largest_moves_between_its_ends": "O by (1.7, 1.5, 1.7) Å", "barrier_eV": {"r²SCAN": 4.04, "HSE06": 4.17, "DD-r²SCAN": 4.38}, "migration_dipole_eV": {"r²SCAN": [7.1, 13.0, 1.0, -3.6, -1.3, 2.9], "HSE06": [7.1, 13.1, 1.2, -3.6, -1.4, 2.8], "DD-r²SCAN": [7.6, 12.6, 1.8, -3.7, -1.1, 2.6]}, "migration_volume_Å3": {"r²SCAN": 5.7, "HSE06": 5.8, "DD-r²SCAN": 5.5}, "slopes_of_the_barrier": {"meV_per_%_of_biaxial_strain": {"(0 0 1)": {"r²SCAN": -193, "HSE06": -193, "DD-r²SCAN": -191}}, "meV_per_%_of_strain_under_uniaxial_stress": {"[1 0 0]": {"r²SCAN": -31, "HSE06": -30, "DD-r²SCAN": -36}}}, "classical_rates_with_an_assumed_prefactor_of_1e13_per_s": {"at_400_°C": {"log10_of_hops_per_s": {"r²SCAN": -17.3, "HSE06": -18.3, "DD-r²SCAN": -19.8}, "factor_at_1_GPa_of_pressure": {"r²SCAN": 0.54, "HSE06": 0.54, "DD-r²SCAN": 0.55}, "range_of_the_methods_in_decades": 2.5}}}, "agreement_of_the_methods": "Each of the defect's volumes and slopes has 3 to 4 methods. Of the 5 that aren't close to zero, they agree on every sign, and their range is a median 4% of the largest size.", "series_in_r²SCAN": {"hydrostatic_pressure": {"volume_change_%": [-1.5, 0.0, 1.5], "pressure_GPa": [3.14, 0.0, -2.97], "lowest_form": {"change_in_formation_energy_meV": [154, 0, -156], "mean_distance_from_S_to_its_3_nearest_Al_Å": [2.217, 2.225, 2.232], "mean_distance_from_an_empty_site_of_O_to_its_neighbours_Å": [1.665, 1.682, 1.699]}, "saddle": {"change_in_formation_energy_meV": [262, 0, -265], "mean_distance_from_S_to_its_3_nearest_Al_Å": [2.215, 2.225, 2.234], "mean_distance_from_an_empty_site_of_O_to_its_neighbours_less_any_that_has_left_its_site_Å": [1.884, 1.9, 1.915]}, "barrier_eV": [4.149, 4.042, 3.932]}, "biaxial_strain_on_(0 0 1)": {"strain_%": [-2.0, -1.0, 0.0, 1.0, 2.0], "stress_GPa": [-8.51, -4.3, 0.0, 4.27, 8.45], "volume_change_per_unit_strain": 1.5, "lowest_form": {"change_in_formation_energy_meV": [46, 25, 0, -36, -85], "mean_distance_from_S_to_its_3_nearest_Al_Å": [2.226, 2.225, 2.225, 2.224, 2.224], "mean_distance_from_an_empty_site_of_O_to_its_neighbours_Å": [1.642, 1.661, 1.682, 1.704, 1.727]}, "saddle": {"change_in_formation_energy_meV": [406, 211, 0, -236, -503], "mean_distance_from_S_to_its_3_nearest_Al_Å": [2.219, 2.222, 2.225, 2.227, 2.231], "mean_distance_from_an_empty_site_of_O_to_its_neighbours_less_any_that_has_left_its_site_Å": [1.863, 1.881, 1.9, 1.921, 1.943]}, "barrier_eV": [4.402, 4.228, 4.042, 3.841, 3.624]}, "uniaxial_stress_along_[1 0 0]": {"strain_%": [-1.0, 0.0, 1.0], "stress_GPa": [-2.09, 0.0, 2.14], "volume_change_per_unit_strain": 0.45, "lowest_form": {"change_in_formation_energy_meV": [-18, 0, 12], "mean_distance_from_S_to_its_3_nearest_Al_Å": [2.228, 2.225, 2.221], "mean_distance_from_an_empty_site_of_O_to_its_neighbours_Å": [1.67, 1.682, 1.694]}, "saddle": {"change_in_formation_energy_meV": [12, 0, -19], "mean_distance_from_S_to_its_3_nearest_Al_Å": [2.228, 2.225, 2.221], "mean_distance_from_an_empty_site_of_O_to_its_neighbours_less_any_that_has_left_its_site_Å": [1.893, 1.9, 1.906]}, "barrier_eV": [4.072, 4.042, 4.01]}}, "run_times": ["r²SCAN relaxation and search for lower states of the perfect supercell, in the DFT code (190 atoms): 121 s on 8 vCPUs (AMD EPYC).", "r²SCAN relaxation and search for lower states, in the DFT code (189 atoms): 177 s on 8 vCPUs (AMD EPYC 9755).", "r²SCAN relaxations and searches for lower states under strain of the perfect supercell, in the DFT code, 3 runs (190 atoms): 175 to 450 s each on 8 vCPUs (AMD EPYC).", "r²SCAN relaxations and searches for lower states under strain, in the DFT code (189 atoms): 1,736 s on 8 vCPUs (AMD EPYC 9755).", "r²SCAN saddle search and search for lower states, in the DFT code (189 atoms): 3,293 s on 8 vCPUs (AMD EPYC 9755).", "r²SCAN saddle searches and searches for lower states under strain, in the DFT code (189 atoms): 2,913 s on 8 vCPUs (AMD EPYC 9755).", "HSE06 relaxation and search for lower states of the perfect supercell, in the DFT code (190 atoms): 25 s on one H200.", "HSE06 relaxation and search for lower states, in the DFT code (189 atoms): 26 s on one H100.", "HSE06 saddle search and search for lower states, in the DFT code (189 atoms): 39 s on one H100.", "PBEsol relaxation and search for lower states of the perfect supercell, in the DFT code (190 atoms): 55 s on 8 vCPUs (AMD EPYC).", "PBEsol relaxation and search for lower states, in the DFT code (189 atoms): 123 s on 8 vCPUs (AMD EPYC 9755).", "PBEsol saddle search and search for lower states, in the DFT code (189 atoms): 1,271 s on 8 vCPUs (AMD EPYC 9755).", "DD-r²SCAN relaxation and search for lower states of the perfect supercell, in the DFT code (190 atoms): 34 s on one H200.", "DD-r²SCAN relaxation and search for lower states, in the DFT code (189 atoms): 38 s on one H100.", "DD-r²SCAN saddle search and search for lower states, in the DFT code (189 atoms): 241 s on one H100."]}